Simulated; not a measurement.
{"material": "amorphous SiO₂/largely crystalline HfO₂ with an oxide layer of 50% Ba and 50% La, at 3.6×10¹⁴ cations/cm²", "family": "thinner and thicker dipole layers between amorphous silica and largely crystalline hafnia", "design": {"dopant": "La", "codopant": "Ba", "share": 50, "cations": 4}, "added_cations_1e14_per_cm2": {"Ba": 1.81, "La": 1.81}, "method": "Learned potentials made this structure. NEP89 quenched the two films, and PET-MAD relaxed them, and then, with every mass set to 25 u, melted the middle of the stack at 5000 K, held it at 3200 K for 4.5 ps, cooled it to 1400 K in 9 ps and then to 100 K, and relaxed it. r²SCAN at 500 eV (PAW, Γ point, dipole correction) then relaxed it for up to 12 steps, towards 0.12 eV/Å. Atoms tagged 0 stayed where the potentials put them, and those tagged 2 moved as one body. The undoped stacks' and crystalline oxides' values were calculated beforehand in the DFT code, with the same PAW files. A threshold shift is the vacuum step of a blank, which is the same stack with a layer of HfO₂, less this stack's. The blank's layer has as many cations as this one. What HSE06 adds to the blank is taken from a blank with eight. No cell was tested for whether bonds still join the silica to the hafnia.", "check_against_measurements": "At this dose the method failed its check. With La, Al and Y, mean shifts from the blank were 0.165 V off, where predicting no shift gives 0.166, though the three came out in the measured order. From the stack with no layer, which wasn't the check's zero, they were 0.05 V off. The measured values were interpolated or scaled from other doses, and the other elements and quantities are unchecked at this one. No measured shift was compared for Ba. Measured with La alone, in other stacks: −55 mV for each 10¹⁴/cm² (Suarez-Segovia et al., IEEE Electron Device Letters), and −0.35 V from a cap of unknown dose (Sato et al., VLSI Symposium 2008).", "limits": "There is no silicon channel, gate metal or fixed charge, and the layer was put at the interface by hand. The potentials have no explicit long-range electrostatics. PET-MAD's energies favour large dipoles more than r²SCAN's do, so it probably exaggerates differences between layers. The slab's free faces can set its gap. The melt's height is fixed by an assumed volume for each oxide, which the added thickness mostly repeats.", "note": "This is one small glass. Its step scatters from glass to glass by 0.6 to 1.2 V, depending on the layer, so only the mean of many is a prediction. A state's shares are as the DFT code divides it among the atoms, and another division would give other shares.", "zero_of_the_shifts": "The blank only adds HfO₂ to HfO₂, which should shift nothing, yet its vacuum step lies 0.21 ± 0.05 V from that of the stack with no layer, for an unknown cause. So the zero of these shifts is unsure by about that much, and those from the blank were mostly more negative than the measured ones.", "threshold_shift_of_all_cells_V": {"mean": -0.642, "standard_error": 0.069, "cells": 128, "mean_from_the_stack_with_no_layer": -0.429}, "r2SCAN": {"vacuum_step_hafnia_less_silica_eV": -1.602, "slab_gap_eV": 3.764, "highest_filled_state_shares": {"Si": 0.05, "O": 0.93, "Hf": 0.01, "La": 0.0, "Ba": 0.01}, "lowest_empty_state_shares": {"Si": 0.0, "O": 0.4, "Hf": 0.6, "La": 0.0, "Ba": 0.0}, "threshold_shift_V": 0.264, "largest_force_left_eV_per_angstrom": 0.103, "dopants": {"Ba": {"effective_coordination_number": 6.8, "oxygen_bond_angstrom": 2.771, "share_of_its_oxygens_on_Si": 0.67, "share_of_its_oxygens_on_Hf": 0.53}, "La": {"effective_coordination_number": 5.36, "oxygen_bond_angstrom": 2.439, "share_of_its_oxygens_on_Si": 0.5, "share_of_its_oxygens_on_Hf": 0.71}}, "Si_O_Si_bridges": 44, "oxygens_on_one_Si": 8, "O_O_bonds": 0}, "structure_from_the_learned_potentials": {"cell_angstrom": [10.5, 10.5, 28.0], "elements": "Si O O O O Si Si O O O Si O Si O O Si Si O Si Si O O O O O O O Si O O Si O O O O O O O Si O Si Si O O Si O Si O O O O Si O O O O Si O O O Si O O Si O O Si O O Si Si Si O O O O Hf O O Hf Hf O O O O O Hf O O O O O Hf O O O Hf O O O O O O Hf O O Hf Hf Hf O O O O O Hf O O Hf Hf Hf O O Hf O O Hf O O O O Hf Hf O O Hf O Hf O Hf Hf O Hf Hf O La La Ba O O O O Ba O", "tags": "111110100100100011010101010011010011110010011010100100100001111001011011112111211211121112121122212211112122121221111112222221212122112222122222111111111", "positions_angstrom": [[7.096, 4.288, 12.157], [6.524, 8.816, 12.286], [1.55, 8.489, 11.421], [8.906, 9.534, 12.524], [8.501, 4.2, 13.061], [1.683, 9.349, 5.929], [9.205, 6.766, 9.661], [3.358, 4.165, 8.525], [4.925, 0.256, 5.687], [8.432, 7.864, 10.562], [9.61, 0.079, 6.113], [5.833, 0.377, 8.153], [3.84, 1.399, 11.405], [0.012, 7.313, 8.805], [5.95, 8.423, 5.357], [5.747, 9.278, 8.423], [8.466, 2.46, 10.03], [7.363, 3.399, 10.79], [7.364, 8.308, 6.201], [4.574, 3.231, 13.848], [2.105, 6.207, 7.772], [0.511, 4.008, 12.353], [8.967, 1.576, 5.935], [0.315, 0.451, 12.084], [4.511, 8.769, 7.478], [4.781, 2.408, 15.261], [7.072, 8.589, 7.785], [4.584, 9.181, 5.884], [8.995, 1.471, 13.632], [2.703, 0.345, 11.85], [1.116, 0.447, 8.234], [2.698, 6.526, 12.78], [8.209, 4.13, 6.626], [3.106, 8.949, 5.206], [8.205, 7.183, 13.249], [4.058, 8.492, 11.923], [6.103, 3.465, 13.295], [5.179, 0.469, 11.461], [8.014, 2.541, 6.857], [8.266, 6.064, 8.526], [8.054, 8.258, 12.103], [0.682, 6.831, 7.401], [0.907, 7.991, 6.322], [8.52, 1.082, 10.896], [5.31, 9.349, 11.404], [1.533, 2.036, 8.219], [9.175, 0.6, 12.32], [8.243, 2.182, 8.429], [1.516, 4.776, 10.004], [2.145, 10.183, 7.241], [6.48, 2.259, 6.45], [1.404, 10.094, 11.254], [10.131, 0.107, 7.671], [10.202, 5.732, 6.745], [3.8, 2.492, 12.613], [7.892, 6.78, 6.032], [8.597, 5.654, 6.976], [3.987, 2.076, 7.259], [8.492, 9.428, 5.794], [9.701, 5.671, 10.749], [0.192, 4.393, 10.795], [3.233, 6.661, 10.106], [9.941, 3.142, 10.113], [5.31, 1.259, 6.891], [0.48, 10.253, 5.235], [3.561, 1.993, 9.931], [3.064, 2.584, 8.457], [1.226, 10.37, 9.702], [5.559, 8.859, 9.912], [2.675, 5.5, 9.092], [2.855, 7.458, 11.512], [10.036, 4.467, 13.586], [3.939, 2.314, 18.129], [6.973, 2.154, 17.982], [2.003, 9.118, 20.98], [9.244, 8.238, 18.247], [7.402, 9.158, 17.446], [3.506, 8.306, 15.564], [9.002, 9.118, 20.979], [3.544, 9.086, 17.341], [2.214, 6.302, 18.685], [3.753, 8.792, 22.793], [6.934, 7.361, 18.226], [7.51, 5.425, 15.304], [0.283, 0.049, 19.066], [1.999, 1.145, 20.779], [0.277, 3.977, 17.212], [0.305, 5.355, 19.054], [3.716, 5.034, 19.201], [5.502, 3.866, 20.979], [9.152, 2.858, 17.077], [9.003, 3.87, 20.982], [5.52, 5.949, 18.596], [5.471, 9.987, 17.307], [3.752, 1.099, 22.733], [0.251, 6.351, 22.744], [3.754, 10.231, 21.262], [6.384, 5.652, 11.932], [7.252, 6.35, 22.738], [2.003, 3.87, 20.977], [1.917, 10.496, 16.961], [7.321, 10.446, 19.179], [4.06, 7.412, 18.344], [5.49, 1.071, 18.652], [0.255, 3.54, 22.792], [5.232, 4.876, 16.968], [5.502, 7.646, 22.369], [0.251, 10.233, 21.263], [8.839, 6.33, 18.642], [7.251, 3.54, 22.794], [9.0, 0.079, 17.064], [0.251, 8.794, 22.792], [9.0, 1.146, 20.782], [3.592, 10.441, 19.115], [3.709, 3.688, 16.57], [2.143, 5.241, 16.914], [3.694, 4.447, 14.506], [8.933, 1.468, 18.558], [8.83, 6.917, 15.134], [9.002, 7.646, 22.369], [9.003, 6.397, 20.785], [3.754, 6.35, 22.741], [5.502, 2.394, 22.368], [5.5, 1.145, 20.782], [0.252, 1.1, 22.735], [1.971, 1.366, 18.537], [7.25, 8.791, 22.793], [0.337, 2.598, 18.814], [5.5, 6.393, 20.785], [1.674, 8.056, 17.922], [9.002, 2.395, 22.368], [2.001, 7.647, 22.372], [9.604, 5.749, 16.877], [7.319, 5.055, 19.164], [0.253, 4.985, 21.27], [5.503, 9.116, 20.977], [3.753, 4.984, 21.267], [7.253, 1.099, 22.739], [0.174, 9.293, 17.308], [7.253, 4.982, 21.267], [2.001, 6.397, 20.788], [2.002, 2.395, 22.365], [7.254, 10.233, 21.265], [3.752, 3.541, 22.792], [1.899, 6.779, 14.89], [7.543, 3.219, 15.47], [1.014, 1.368, 14.518], [10.364, 3.659, 14.962], [1.825, 2.679, 16.738], [0.024, 8.264, 15.584], [10.359, 5.994, 13.995], [5.532, 6.824, 14.018], [7.537, 8.359, 15.68]]}, "structure_after_r2SCAN": {"cell_angstrom": [10.5, 10.5, 28.0], "elements": "Si O O O O Si Si O O O Si O Si O O Si Si O Si Si O O O O O O O Si O O Si O O O O O O O Si O Si Si O O Si O Si O O O O Si O O O O Si O O O Si O O Si O O Si O O Si Si Si O O O O Hf O O Hf Hf O O O O O Hf O O O O O Hf O O O Hf O O O O O O Hf O O Hf Hf Hf O O O O O Hf O O Hf Hf Hf O O Hf O O Hf O O O O Hf Hf O O Hf O Hf O Hf Hf O Hf Hf O La La Ba O O O O Ba O", "tags": "111110100100100011010101010011010011110010011010100100100001111001011011112111211211121112121122212211112122121221111112222221212122112222122222111111111", "positions_angstrom": [[7.167, 4.162, 12.117], [6.535, 8.675, 12.259], [1.605, 8.388, 11.361], [8.838, 9.493, 12.589], [8.59, 4.026, 12.988], [1.683, 9.349, 5.929], [9.223, 6.738, 9.655], [3.358, 4.165, 8.525], [4.925, 0.256, 5.687], [8.484, 7.88, 10.523], [9.61, 0.079, 6.113], [5.833, 0.377, 8.153], [3.87, 1.312, 11.355], [0.012, 7.313, 8.805], [5.95, 8.423, 5.357], [5.747, 9.278, 8.423], [8.512, 2.386, 10.012], [7.383, 3.28, 10.755], [7.364, 8.308, 6.201], [4.659, 3.083, 13.78], [2.105, 6.207, 7.772], [0.579, 3.81, 12.232], [8.967, 1.576, 5.935], [0.331, 0.267, 12.079], [4.511, 8.769, 7.478], [4.852, 2.169, 15.133], [7.072, 8.589, 7.785], [4.584, 9.181, 5.884], [9.089, 1.411, 13.633], [2.715, 0.276, 11.808], [1.116, 0.447, 8.234], [2.754, 6.363, 12.684], [8.209, 4.13, 6.626], [3.106, 8.949, 5.206], [8.313, 7.027, 13.105], [4.077, 8.418, 11.948], [6.183, 3.326, 13.238], [5.204, 0.381, 11.47], [8.014, 2.541, 6.857], [8.266, 6.064, 8.526], [8.088, 8.191, 12.071], [0.682, 6.831, 7.401], [0.907, 7.991, 6.322], [8.612, 1.012, 10.882], [5.326, 9.258, 11.408], [1.533, 2.036, 8.219], [9.211, 0.522, 12.327], [8.243, 2.182, 8.429], [1.515, 4.795, 9.984], [2.145, 10.183, 7.241], [6.48, 2.259, 6.45], [1.433, 9.988, 11.21], [10.131, 0.107, 7.671], [10.202, 5.732, 6.745], [3.83, 2.409, 12.554], [7.892, 6.78, 6.032], [8.597, 5.654, 6.976], [3.987, 2.076, 7.259], [8.492, 9.428, 5.794], [9.701, 5.614, 10.727], [0.199, 4.338, 10.734], [3.313, 6.635, 10.067], [9.966, 3.102, 10.019], [5.31, 1.259, 6.891], [0.48, 10.253, 5.235], [3.586, 1.937, 9.9], [3.064, 2.584, 8.457], [1.241, 10.326, 9.678], [5.542, 8.818, 9.898], [2.675, 5.5, 9.092], [2.911, 7.372, 11.484], [10.136, 4.248, 13.487], [4.131, 1.986, 17.999], [7.14, 1.821, 17.744], [2.235, 8.768, 20.763], [9.454, 7.956, 18.041], [7.623, 8.874, 17.258], [3.69, 7.991, 15.381], [9.233, 8.768, 20.761], [3.748, 8.774, 17.14], [2.448, 6.015, 18.494], [3.985, 8.441, 22.575], [7.161, 7.053, 17.992], [7.684, 5.259, 15.22], [0.524, -0.296, 18.88], [2.231, 0.795, 20.561], [0.464, 3.695, 17.052], [0.523, 5.027, 18.862], [3.947, 4.694, 18.961], [5.734, 3.516, 20.761], [9.296, 2.656, 16.956], [9.235, 3.52, 20.764], [5.769, 5.64, 18.388], [5.675, 9.662, 17.109], [3.984, 0.749, 22.515], [0.483, 6.001, 22.526], [3.986, 9.88, 21.045], [6.452, 5.52, 11.873], [7.484, 6.0, 22.521], [2.235, 3.519, 20.76], [2.137, 10.202, 16.754], [7.534, 10.146, 18.975], [4.28, 7.083, 18.129], [5.684, 0.731, 18.45], [0.487, 3.19, 22.574], [5.54, 4.502, 16.798], [5.734, 7.295, 22.151], [0.483, 9.882, 21.046], [9.065, 6.048, 18.429], [7.483, 3.19, 22.576], [9.23, -0.189, 16.876], [0.483, 8.443, 22.574], [9.232, 0.796, 20.564], [3.81, 10.093, 18.913], [3.891, 3.432, 16.521], [2.352, 4.94, 16.768], [3.824, 4.296, 14.476], [9.131, 1.179, 18.357], [8.988, 6.726, 14.958], [9.233, 7.296, 22.152], [9.235, 6.047, 20.567], [3.986, 5.999, 22.523], [5.734, 2.044, 22.151], [5.732, 0.795, 20.565], [0.484, 0.749, 22.518], [2.174, 1.046, 18.351], [7.482, 8.441, 22.576], [0.519, 2.252, 18.634], [5.732, 6.043, 20.568], [1.881, 7.736, 17.687], [9.234, 2.044, 22.15], [2.233, 7.297, 22.155], [9.868, 5.518, 16.682], [7.556, 4.745, 18.952], [0.484, 4.634, 21.052], [5.735, 8.766, 20.759], [3.985, 4.633, 21.05], [7.485, 0.748, 22.522], [0.393, 9.02, 17.102], [7.485, 4.631, 21.049], [2.233, 6.047, 20.57], [2.234, 2.044, 22.147], [7.485, 9.882, 21.048], [3.984, 3.19, 22.575], [2.006, 6.462, 14.805], [7.62, 3.02, 15.404], [1.279, 1.222, 14.338], [10.608, 3.481, 14.844], [2.024, 2.39, 16.609], [0.202, 8.028, 15.385], [10.454, 5.79, 13.814], [5.654, 6.654, 13.97], [7.697, 8.189, 15.468]]}, "run_times": ["melt and quench of 2 cells with the learned potential PET-MAD, 64 runs (153 atoms): 1,863 to 4,908 s each on 4 vCPUs (AMD EPYC, Intel Xeon).", "r²SCAN relaxation, 128 runs (153 atoms): 119 to 816 s each on 16 vCPUs (AMD EPYC, Intel Xeon).", "HSE06 single point, 4 runs (153 atoms): 329 to 444 s each on 16 vCPUs (AMD EPYC)."]}